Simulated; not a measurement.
{"formula": "K4U3NpO12", "space_group": "Im-3m", "property": "magnetic ordering temperature, exchange couplings and magnons", "method": {"name": "r²SCAN+U (U = 1 eV on uranium and 1 eV on Np) fit to collinear orders' energies, with a classical Monte Carlo", "program": "The DFT code and UppASD 6.0.2", "known_error": "Our tests had too few crystals with such spins to give its error."}, "notes": ["Because of the f moments of Np and U, none of the figures below is given as a value.", "The couplings are from the energies of collinear orders, with the relaxed crystal held. 13 runs were made, in cells of up to 40 atoms. The k-meshes have 18 to 27 points. The order's distortion, which is averaged out of the structure, is left out of these runs too. It lowers the calculated order, so the model can understate that order's stability and its ordering temperature.", "The Curie–Weiss temperature is much rougher than an ordering temperature, and can have the wrong sign where couplings compete.", "With a U the couplings and magnons may still be too strong. Classical spins order too low, which can hide that in the temperature.", "The remaining notes are on the crystal's structure and ground state.", "The ground state's moments on uranium and neptunium are the spins alone, without the orbital moments that spin–orbit coupling brings. The real moments on uranium and neptunium, and their order, may be quite different, or they may vanish.", "In our tests on UO₂, CeO₂ and CeF₃, the gap in r²SCAN+U was about 1 to 3 eV too narrow (against the measured gaps in Chen and Kaltsoyannis, J. Phys. Chem. C 126, 11426, 2022; Lukens et al., Chemical Science, 2023; and Itoh et al., Journal of Luminescence, 2009).", "With spin–orbit coupling a gap in r²SCAN+U is usually too narrow, so it needn't be nearer the real one than the gap without.", "r²SCAN+U can choose the wrong magnetic order, or give one to a crystal that really has none."], "caution": "Some of these results are doubtful; see the notes after them.", "values": {"neel_temperature_K": null}, "structure": {"cell": {"a": 8.603}, "sites": [["K", "8c", 0.25, 0.25, 0.25], ["U", "6b", 0, 0.5, 0.5], ["Np", "2a", 0, 0, 0], ["O", "12d", 0.25, 0, 0.5], ["O", "12e", 0.2495, 0, 0]], "relaxed_in": "r²SCAN+U (U = 1 eV on uranium and 1 eV on Np)", "starting_structure": "a calculated one from the Alexandria database"}, "ground_state": {"method": "r²SCAN+U", "program": "dft", "energy_above_hull_meV_per_atom": 11, "magnetic_order": "antiferromagnetic"}, "notes_on_the_results": {"notes": ["They are fitted to E = −Σ J e·e over pairs of unit vectors, so a positive J favours parallel spins. There are 7 couplings, out to 8.6 Å, which take in those of longer bonds. Of the couplings, 3 are too small to tell from none, and taken as none. The fit has no separate term for 2 bonds within that reach, the shortest at 8.60 Å, so their couplings are either missing or taken in by others. The fit misses the energies by 0.03 meV per spin, where those energies span 17 meV per spin. The spins are U 1.0 and Np 2.0 μB, by the orders' net moments. Spin–orbit coupling is left out, and the functional describes the f moments of Np and U badly, so what follows may be far from the truth.", "The chief couplings in meV, each with the first atom's number of such neighbours and how their spins lie: U–U −2.64 (4 at 4.30 Å, opposed), −0.03 (8 at 6.08 Å, parallel); U–Np −2.89 (2 at 4.30 Å, opposed), +0.02 (4 at 6.08 Å, parallel).", "All of one atom's couplings add up to: U +16.2, Np +17.6 meV. In such a sum each counts as positive where it favours this order. In the model, parallel spins lie 17 meV per spin above this order, with the structure held.", "In the model this order is stable against every small turn, so no spiral, canting or other order lies lower.", "In a classical Monte Carlo (UppASD) it orders at 46 K, against 64 K in mean field. The Curie–Weiss temperature is −56 K for these classical spins.", "Magnons, by UppASD's linear spin-wave theory without anisotropy: their band is 32 meV wide, and long waves travel at 8.8 km/s.", "With the same couplings, quantum spins that all had one S would have mean-field and Curie–Weiss temperatures (S + 1)/S times as large as these classical ones. But the model's moments differ in size, and if the real spins do too, no such factor holds.", "The remaining notes are on the crystal's structure and ground state.", "An order of the f orbitals strains the crystal by up to 0.2% and shifts atoms by up to 0.02 Å, which is averaged out in the structure that is given.", "The ground state's band edges weren't searched for again with spin–orbit coupling, so its gap with that may be too wide."]}, "run_times": {"this_property": ["r²SCAN+U single point, 7 runs (3×3×3 k-mesh, spin-polarised): from 48 s (20 atoms) to 3.6 min (40 atoms) on 4 vCPUs (Intel Xeon), summing to 13 min.", "r²SCAN+U single point, 6 runs (40 atoms, spin-polarised): from 39 s to 3.7 min (both of those: 18 k-points) on 16 vCPUs, summing to 11 min.", "UppASD, classical Heisenberg Monte Carlo temperature scan with the model's ground state and spin waves (8 spins and 72 couplings per cell, supercells of some thousands of spins): 22 s on 16 vCPUs (AMD EPYC).", "Together these used 4.0 vCPU-hours."]}}